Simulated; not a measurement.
{"formula": "BaSrTeS", "space_group": "R3m", "property": "band gap", "method": {"name": "HSE06, without phonons or spin–orbit coupling, but for the values that name the coupling", "program": "dft", "known_error": "In our tests on 150 semiconductors to which it gave 1 to 4 eV, HSE06 missed the measured gap by 0.3 eV on average, and was up to about 1 eV too narrow in ionic ones."}, "notes": ["The change that spin–orbit coupling makes to the gap is from HSE06 made self-consistent with it.", "In our tests on 16 gaps under 4 eV, HSE06 with the coupling was 0.2 eV narrower than measured on average, and it can be 1 eV narrower in an ionic crystal.", "Coordinates of k are in the reciprocal axes of the conventional cell."], "structure": {"cell": {"a": 4.596, "c": 22.72}, "sites": [["Ba", "3a", 0, 0, 0], ["Sr", "3a", 0, 0, 0.4846], ["Te", "3a", 0, 0, 0.2372], ["S", "3a", 0, 0, 0.7459]], "relaxed_in": "r²SCAN+rVV10", "starting_structure": "a calculated one from the Alexandria database"}, "values": {"band_gap_eV": 2.33, "gap_type": "indirect", "valence_top_at": "Γ", "conduction_bottom_at": "zone-boundary point k = (0, 0.5, 1)", "least_direct_gap_eV": 2.87, "least_direct_gap_at": "zone-boundary point k = (0, 0.5, 1)", "band_gap_with_spin_orbit_eV": 2.08, "least_direct_gap_with_spin_orbit_eV": 2.75}, "ground_state": {"method": "r²SCAN+rVV10", "program": "dft", "energy_above_hull_meV_per_atom": 75, "band_gap_eV": 1.9, "band_gap_with_spin_orbit_eV": 1.67, "magnetic_order": "none"}, "run_times": {"this_property": ["HSE06 single point with band energies (4 atoms, 64 k-points, bands at 1 k-point): 12 s on 16 vCPUs (AMD EPYC).", "HSE06 single point (4 atoms, 32 k-points): 6 s on 16 vCPUs (AMD EPYC).", "HSE06+SOC single point (4 atoms, 32 k-points): 22 s on 16 vCPUs (AMD EPYC).", "Together these used 11 vCPU-minutes."]}}